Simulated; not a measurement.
{"formula": "Hf3Pd12Ag", "space_group": "P4/mmm", "property": "relaxed structure and formation energy", "method": {"name": "r²SCAN", "program": "dft", "known_error": "On alloys and other crystals with few anions or none in our tests, it missed measured formation enthalpies by 0.05 eV per atom and volumes by 1.5% on average. Its competing phases and elements may have used any of our builds. Put on one zero, their energies agreed within 0.13 meV per atom in nine of ten, but about one magnetic run in fifty ended in another state."}, "notes": ["A learned potential took the relaxation's first steps, and DFT finished it. No distortion of lower symmetry was looked for, except any that an order of spins or orbitals brings, so the crystal may be unstable against one.", "The values with spin–orbit coupling rest on a further run, with no atom moved. All the others leave it out.", "The hull is built from a list of measured and predicted phases of these elements, in the same method. Most of those were relaxed by a learned potential and then loosely by DFT, which in a few left the potential's cell as it was.", "In our tests the cohesive energies of 22 transition metals missed by 0.4 eV per atom on average, and a compound carries its elements' errors in proportion.", "The states at the Fermi level are averaged over about 0.1 eV.", "A label such as Hf1 counts that element's sites, in the structure's order.", "The formation energy is relative to hcp Hf, fcc Pd (ferromagnetic in r²SCAN, unlike the real metal; the moments lower that metal by about 10 meV per Pd atom) and fcc Ag.", "Our list of phases has no other structure of this formula, so none was compared."], "structure": {"cell": {"a": 3.973, "c": 15.956}, "sites": [["Hf", "1a", 0, 0, 0], ["Hf", "2g", 0, 0, 0.254], ["Pd", "1c", 0.5, 0.5, 0], ["Pd", "1d", 0.5, 0.5, 0.5], ["Pd", "2h", 0.5, 0.5, 0.2474], ["Pd", "4i", 0, 0.5, 0.1239], ["Pd", "4i", 0, 0.5, 0.3714], ["Ag", "1b", 0, 0, 0.5]], "relaxed_in": "r²SCAN", "before_relaxation": {"source": "a guess, made by putting other elements into another crystal's structure, and relaxing or resizing it with learned potentials", "space_group": "P4/mmm", "cell": {"a": 3.984, "c": 15.882}, "sites": [["Hf", "1a", 0, 0, 0], ["Hf", "2g", 0, 0, 0.255], ["Pd", "1c", 0.5, 0.5, 0], ["Pd", "1d", 0.5, 0.5, 0.5], ["Pd", "2h", 0.5, 0.5, 0.2477], ["Pd", "4i", 0, 0.5, 0.1237], ["Pd", "4i", 0, 0.5, 0.3719], ["Ag", "1b", 0, 0, 0.5]]}}, "values": {"formation_energy_eV_per_atom": -0.695, "energy_above_hull_meV_per_atom": 0, "cohesive_energy_eV_per_atom": 5.14, "band_gap_eV": 0.0, "states_at_fermi_level_per_eV_per_atom": 0.28, "unenhanced_sommerfeld_coefficient_mJ_per_K2_per_mol_of_atoms": 0.66, "density_g_per_cm3": 12.66, "volume_Å3_per_atom": 15.74, "magnetic_order": "none", "formation_energy_with_spin_orbit_eV_per_atom": -0.693, "band_gap_with_spin_orbit_eV": 0.0, "states_at_fermi_level_with_spin_orbit_per_eV_per_atom": 0.29, "dimensions_of_bonding": 3, "is_polar": false, "nearest_neighbours_Å": {"Hf–Pd": 2.73, "Pd–Pd": 2.8, "Pd–Ag": 2.81}, "neighbours": {"Hf1 and Hf2": "12 Pd at 2.73 to 2.87 Å [cuboctahedron]", "Pd1, Pd3 and Pd4": "8 Pd at 2.80 to 2.81 Å and 4 Hf at 2.80 to 2.87 Å [cuboctahedron]", "Pd2": "4 Ag at 2.81 Å and 8 Pd at 2.86 Å [cuboctahedron]", "Pd5": "2 Hf at 2.73 Å, 8 Pd (2 at 2.80, 4 at 2.81 and 2 at 2.86 Å) and 2 Ag at 2.86 Å [cuboctahedron]", "Ag": "12 Pd (4 at 2.81 and 8 at 2.86 Å) [cuboctahedron]"}, "shortest_distances_of_other_pairs_Å": {"Hf–Ag": 3.92, "Hf–Hf": 3.97, "Ag–Ag": 3.97}, "lowest_mixture_of_other_formulas": [{"formula": "HfPd3", "space_group": "P6_3/mmc", "share_of_atoms": 0.375, "formation_energy_eV_per_atom": -0.881, "structure_is_from": "the Materials Project"}, {"formula": "HfPd5", "space_group": "Cmmm", "share_of_atoms": 0.375, "formation_energy_eV_per_atom": -0.64, "structure_is_from": "the Materials Project"}, {"formula": "HfPd5Ag2", "space_group": "I4/mmm", "share_of_atoms": 0.25, "formation_energy_eV_per_atom": -0.492, "structure_is_from": "Alexandria"}], "energy_above_that_mixture_meV_per_atom": -1}, "notes_on_the_results": {"notes": ["The relaxed crystal is itself among the listed phases, one built by analogy with a form of LiHf₃Pd₁₂.", "No lower state came from starting with parallel or opposed spins."]}, "run_times": {"relaxation_and_ground_state": ["The learned potential PET-MAD, first guess at the structure, which DFT may not use (16 atoms): 14 s on 4 vCPUs (AMD EPYC).", "r²SCAN single point, 5 runs (16 atoms): from 22 s (243 k-points, light settings) to 28 s (256 k-points, light settings) on 4 vCPUs (Intel Xeon), summing to 2.0 min.", "r²SCAN single point, 7 runs: from 8 s (16 atoms, 243 k-points, spin-polarised, light settings) to 81 s (32 atoms, 128 k-points, spin-polarised, light settings) on 16 vCPUs, summing to 3.5 min.", "r²SCAN relaxation (16 atoms, 196 k-points, 5 steps): 23 s on 16 vCPUs (Intel Xeon).", "r²SCAN single point with band energies (16 atoms, 196 k-points, bands at 111 k-points): 31 s on 16 vCPUs (Intel Xeon).", "r²SCAN single point with density of states (16 atoms, 98 k-points, 784-point k-mesh for the density of states): 24 s on 16 vCPUs (Intel Xeon).", "r²SCAN+SOC single point with density of states (16 atoms, 98 k-points, 784-point k-mesh for the density of states): 45 s on 16 vCPUs (Intel Xeon).", "Together these used 99 vCPU-minutes."]}}